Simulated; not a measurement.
{"material": "amorphous SiO₂/largely crystalline HfO₂ with an oxide layer of Rb", "family": "dipole layers between amorphous silica and largely crystalline hafnia", "design": {"dopant": "Rb", "codopant": null, "share": 50}, "added_cations_1e14_per_cm2": {"Rb": 7.26}, "method": "Learned potentials made this structure. NEP89 quenched the two films, and PET-MAD relaxed them, and then, with every mass set to 25 u, melted the middle of the stack at 5000 K, held it at 3200 K for 4.5 ps, cooled it to 1400 K in 9 ps and then to 100 K, and relaxed it. r²SCAN at 500 eV (PAW, Γ point, dipole correction) then relaxed it for up to 12 steps, towards 0.12 eV/Å. Atoms tagged 0 stayed where the potentials put them, and those tagged 2 moved as one body. The undoped stacks' and crystalline oxides' values were calculated beforehand in the DFT code, with the same PAW files. A threshold shift is the vacuum step of a blank, which is the same stack with a layer of HfO₂, less this stack's.", "check_against_measurements": "This method missed its check: for six elements, differences between mean shifts were 0.32 V off, where 0.25 was allowed and predicting no change gives 0.44. That supports a large change's direction, and not its size. The other quantities are unchecked. No measured shift was compared for Rb.", "limits": "There is no silicon channel, gate metal or fixed charge, and the layer was put at the interface by hand. The potentials have no explicit long-range electrostatics. PET-MAD's energies favour large dipoles more than r²SCAN's do, so it probably exaggerates differences between layers. The slab's free faces can set its gap. The melt's height is fixed by an assumed volume for each oxide, which the added thickness mostly repeats.", "note": "This is one small glass. Its step scatters from glass to glass by 0.6 to 1.2 V, depending on the layer, so only the mean of many is a prediction. A state's shares are as the DFT code divides it among the atoms, and another division would give other shares.", "zero_of_the_shifts": "The blank only adds HfO₂ to HfO₂, which should shift nothing, yet its vacuum step lies 0.26 ± 0.05 V from that of the stack with no layer, for an unknown cause. So the zero of these shifts is unsure by about that much, and those from the blank were mostly more negative than the measured ones.", "threshold_shift_of_all_cells_V": {"mean": -2.166, "standard_error": 0.126, "cells": 112, "mean_from_the_stack_with_no_layer": -1.906}, "r2SCAN": {"vacuum_step_hafnia_less_silica_eV": 1.899, "slab_gap_eV": 2.233, "highest_filled_state_shares": {"O": 0.93, "Si": 0.0, "Hf": 0.04, "Rb": 0.03}, "lowest_empty_state_shares": {"O": 0.65, "Si": 0.21, "Hf": 0.0, "Rb": 0.14}, "threshold_shift_V": -3.559, "largest_force_left_eV_per_angstrom": 3.433, "dopants": {"Rb": {"effective_coordination_number": 4.69, "oxygen_bond_angstrom": 2.787, "share_of_its_oxygens_on_Si": 0.6, "share_of_its_oxygens_on_Hf": 0.47}}, "Si_O_Si_bridges": 47, "oxygens_on_one_Si": 3, "O_O_bonds": 0}, "structure_from_the_learned_potentials": {"cell_angstrom": [10.5, 10.5, 29.0], "elements": "O O O O O O Si O O O O Si O Si O O O O O O Si Si O O O Si O O Si Si O O Si O O O Si Si O O O Si O Si O Si O O O O O Si Si Si O O Si Si O Si O Si O Si O O O Si O O O Si O Hf Hf O O Hf O Hf Hf O O Hf O O Hf O O O O O Hf Hf Hf O O O O O O Hf O Hf O O O Hf O Hf O Hf Hf Hf O O Hf O O O O O O Hf O O O O O O O O Hf O O O Hf Hf O O Hf Hf O O Rb Rb Rb Rb Rb O Rb O Rb Rb O O", "tags": "011100101001001010101011100101000010110010110100011001110010010011011101122211221122222221111111222122221222111221111121211112221121122121222111111111111111", "positions_angstrom": [[5.513, 0.102, 5.357], [9.693, 0.594, 9.663], [0.124, 6.127, 12.138], [6.322, 6.97, 10.091], [1.048, 9.253, 6.121], [4.401, 6.578, 8.245], [4.305, 3.549, 9.458], [0.268, 1.223, 5.316], [5.757, 0.919, 12.33], [9.171, 1.807, 7.302], [7.974, 6.078, 5.188], [4.543, 1.97, 11.986], [6.774, 4.021, 6.166], [9.333, 6.546, 7.93], [8.228, 0.097, 11.8], [2.059, 8.61, 8.434], [9.88, 8.674, 11.047], [5.366, 3.629, 8.248], [9.543, 6.498, 9.566], [2.837, 3.448, 8.808], [5.176, 7.63, 9.167], [8.251, 4.642, 5.966], [4.386, 4.808, 10.48], [7.909, 6.545, 12.174], [4.702, 3.467, 12.678], [6.03, 10.327, 8.371], [4.247, 4.987, 6.203], [6.402, 0.075, 9.922], [10.263, 1.562, 8.454], [2.461, 8.436, 9.976], [8.074, 7.434, 7.375], [4.642, 2.486, 5.949], [9.298, 1.867, 5.682], [9.106, 3.44, 5.244], [0.354, 0.441, 12.049], [2.879, 0.58, 5.856], [6.646, 10.286, 11.511], [1.253, 4.919, 12.457], [4.71, 0.629, 7.83], [7.489, 8.835, 5.261], [3.137, 1.237, 12.429], [4.408, 0.924, 6.24], [1.494, 7.243, 10.449], [1.891, 0.651, 11.523], [7.22, 0.104, 7.318], [4.292, 5.002, 12.102], [5.75, 8.758, 8.134], [9.016, 5.047, 7.356], [2.831, 7.26, 6.3], [1.813, 1.684, 10.311], [2.263, 9.715, 10.926], [1.318, 0.357, 6.236], [1.547, 7.996, 7.027], [1.55, 3.168, 9.779], [2.826, 5.42, 12.657], [1.351, 4.174, 10.994], [7.268, 7.373, 5.941], [4.265, 6.544, 6.623], [6.288, 8.777, 11.98], [5.257, 3.793, 6.635], [1.049, 0.831, 7.773], [6.534, 7.13, 11.737], [5.643, 7.14, 5.981], [7.098, 10.354, 5.706], [4.636, 2.253, 10.386], [4.04, 8.179, 10.179], [0.276, 7.023, 7.309], [9.675, 10.3, 11.103], [5.314, 6.206, 12.474], [0.136, 3.057, 8.991], [8.124, 0.929, 5.044], [10.412, 7.127, 10.841], [2.188, 10.183, 20.295], [0.449, 2.005, 23.525], [0.449, 7.26, 23.524], [5.702, 3.158, 23.947], [9.301, 10.127, 20.291], [7.489, 0.905, 19.662], [9.203, 8.409, 23.948], [9.2, 9.844, 22.42], [0.504, 1.023, 19.738], [7.436, 9.704, 18.491], [2.194, 8.407, 23.95], [7.449, 7.261, 23.529], [7.449, 0.755, 21.939], [3.948, 0.755, 21.937], [2.199, 4.594, 22.427], [5.7, 8.409, 23.956], [9.2, 5.967, 23.897], [5.604, 9.994, 20.328], [5.683, 4.793, 20.361], [0.351, 4.861, 18.223], [4.136, 5.998, 19.747], [2.201, 9.052, 18.3], [5.52, 8.842, 18.384], [0.787, 7.741, 18.986], [7.453, 3.482, 22.132], [3.949, 6.006, 21.942], [0.452, 5.998, 21.944], [2.401, 2.22, 19.591], [0.451, 3.472, 22.135], [3.949, 7.257, 23.528], [5.696, 0.717, 23.894], [2.198, 9.842, 22.418], [0.952, 1.082, 14.835], [0.449, 8.722, 22.125], [2.202, 5.965, 23.898], [5.701, 4.598, 22.423], [2.275, 8.655, 16.46], [4.063, 0.935, 19.887], [7.721, 4.717, 18.062], [5.699, 9.846, 22.424], [9.203, 4.596, 22.426], [7.44, 5.699, 19.75], [6.022, 6.978, 19.057], [9.207, 4.735, 20.363], [0.754, 2.774, 15.56], [5.712, 1.961, 19.618], [2.197, 3.154, 23.955], [9.342, 3.308, 15.944], [3.95, 3.48, 22.138], [9.287, 2.117, 19.802], [2.464, 3.465, 16.356], [2.06, 3.776, 18.318], [3.663, 7.801, 19.013], [9.198, 0.715, 23.892], [3.95, 8.729, 22.139], [0.449, 0.748, 21.94], [3.766, 4.908, 18.18], [5.59, 8.589, 16.505], [7.448, 6.008, 21.944], [0.535, 2.335, 17.767], [9.407, 8.812, 18.532], [9.2, 3.157, 23.952], [5.697, 5.967, 23.896], [3.959, 10.36, 18.183], [7.45, 2.011, 23.521], [0.229, 6.04, 19.827], [7.448, 8.729, 22.138], [2.198, 0.712, 23.891], [3.948, 2.007, 23.523], [9.127, 3.253, 17.996], [2.159, 5.104, 20.216], [8.896, 7.124, 19.536], [0.372, 8.91, 14.697], [5.543, 3.172, 17.203], [8.482, 4.274, 13.592], [7.843, 4.185, 9.869], [7.916, 0.129, 15.813], [0.444, 10.226, 18.234], [3.593, 6.479, 15.878], [0.764, 4.048, 13.681], [3.655, 0.156, 15.426], [7.454, 6.649, 16.094], [7.763, 1.816, 17.842], [9.196, 8.436, 16.688]]}, "structure_after_r2SCAN": {"cell_angstrom": [10.5, 10.5, 29.0], "elements": "O O O O O O Si O O O O Si O Si O O O O O O Si Si O O O Si O O Si Si O O Si O O O Si Si O O O Si O Si O Si O O O O O Si Si Si O O Si Si O Si O Si O Si O O O Si O O O Si O Hf Hf O O Hf O Hf Hf O O Hf O O Hf O O O O O Hf Hf Hf O O O O O O Hf O Hf O O O Hf O Hf O Hf Hf Hf O O Hf O O O O O O Hf O O O O O O O O Hf O O O Hf Hf O O Hf Hf O O Rb Rb Rb Rb Rb O Rb O Rb Rb O O", "tags": "011100101001001010101011100101000010110010110100011001110010010011011101122211221122222221111111222122221222111221111121211112221121122121222111111111111111", "positions_angstrom": [[5.513, 0.102, 5.357], [9.661, 0.614, 9.617], [0.191, 6.256, 12.232], [6.286, 7.04, 10.027], [1.048, 9.253, 6.121], [4.401, 6.578, 8.245], [4.31, 3.566, 9.453], [0.268, 1.223, 5.316], [5.86, 1.004, 12.325], [9.171, 1.807, 7.302], [7.974, 6.078, 5.188], [4.648, 2.04, 11.962], [6.774, 4.021, 6.166], [9.333, 6.546, 7.93], [8.21, 0.278, 11.78], [2.059, 8.61, 8.434], [9.614, 8.754, 10.996], [5.366, 3.629, 8.248], [9.517, 6.483, 9.545], [2.837, 3.448, 8.808], [5.079, 7.684, 9.181], [8.251, 4.642, 5.966], [4.492, 4.856, 10.416], [8.238, 6.71, 11.787], [4.829, 3.552, 12.619], [6.03, 10.327, 8.371], [4.247, 4.987, 6.203], [6.387, 0.07, 9.915], [10.263, 1.562, 8.454], [2.332, 8.636, 10.044], [8.074, 7.434, 7.375], [4.642, 2.486, 5.949], [9.298, 1.867, 5.682], [9.106, 3.44, 5.244], [0.234, 0.433, 12.054], [2.879, 0.58, 5.856], [6.678, 10.35, 11.512], [1.446, 5.127, 12.224], [4.71, 0.629, 7.83], [7.489, 8.835, 5.261], [3.358, 1.239, 12.418], [4.408, 0.924, 6.24], [1.259, 7.558, 10.56], [1.845, 0.826, 11.854], [7.22, 0.104, 7.318], [4.491, 5.075, 12.037], [5.75, 8.758, 8.134], [9.016, 5.047, 7.356], [2.831, 7.26, 6.3], [1.697, 2.052, 10.778], [2.237, 10.005, 10.89], [1.318, 0.357, 6.236], [1.547, 7.996, 7.027], [1.532, 3.321, 9.801], [3.028, 5.64, 12.477], [1.386, 4.696, 10.638], [7.268, 7.373, 5.941], [4.265, 6.544, 6.623], [6.423, 8.8, 11.962], [5.257, 3.793, 6.635], [1.049, 0.831, 7.773], [6.746, 7.202, 11.594], [5.643, 7.14, 5.981], [7.098, 10.354, 5.706], [4.722, 2.293, 10.356], [3.926, 8.23, 10.179], [0.276, 7.023, 7.309], [9.616, 10.367, 11.081], [5.678, 6.153, 12.41], [0.161, 3.053, 8.967], [8.124, 0.929, 5.044], [10.154, 7.206, 10.941], [2.758, 10.269, 19.465], [1.047, 2.096, 22.702], [1.048, 7.351, 22.7], [6.3, 3.249, 23.123], [9.92, 10.176, 19.461], [8.045, 0.948, 18.899], [9.801, 8.501, 23.125], [9.798, 9.936, 21.596], [1.085, 1.058, 18.923], [8.059, 9.748, 17.702], [2.793, 8.499, 23.126], [8.047, 7.352, 22.705], [8.047, 0.847, 21.115], [4.547, 0.847, 21.113], [2.798, 4.685, 21.603], [6.298, 8.5, 23.132], [9.798, 6.058, 23.074], [6.251, 10.1, 19.498], [6.284, 4.911, 19.518], [0.947, 4.894, 17.386], [4.719, 6.058, 18.932], [2.807, 9.11, 17.538], [6.123, 8.959, 17.626], [1.398, 7.774, 18.17], [8.051, 3.573, 21.309], [4.548, 6.098, 21.118], [1.051, 6.09, 21.12], [3.052, 2.345, 18.828], [1.049, 3.564, 21.311], [4.547, 7.349, 22.704], [6.295, 0.809, 23.07], [2.797, 9.934, 21.595], [1.723, 1.013, 13.759], [1.048, 8.814, 21.302], [2.8, 6.056, 23.075], [6.299, 4.689, 21.599], [2.964, 8.668, 15.704], [4.641, 1.045, 19.101], [8.321, 4.814, 17.192], [6.297, 9.937, 21.601], [9.801, 4.687, 21.602], [8.031, 5.791, 18.914], [6.633, 7.032, 18.087], [9.782, 4.762, 19.467], [1.339, 2.556, 14.898], [6.273, 2.052, 18.803], [2.796, 3.246, 23.131], [9.934, 2.998, 15.308], [4.548, 3.572, 21.314], [9.856, 2.164, 19.074], [3.024, 3.345, 15.589], [2.674, 3.831, 17.526], [4.294, 7.9, 18.285], [9.797, 0.806, 23.069], [4.549, 8.82, 21.316], [1.047, 0.84, 21.117], [4.354, 4.975, 17.332], [6.202, 8.863, 15.718], [8.047, 6.099, 21.121], [1.138, 2.315, 17.098], [10.0, 8.86, 17.731], [9.798, 3.248, 23.128], [6.296, 6.058, 23.073], [4.543, 10.446, 17.423], [8.048, 2.103, 22.698], [0.827, 6.093, 19.01], [8.047, 8.821, 21.314], [2.796, 0.804, 23.067], [4.547, 2.099, 22.699], [9.717, 3.314, 17.372], [2.762, 5.177, 19.378], [9.51, 7.2, 18.777], [1.015, 8.702, 14.064], [6.168, 3.243, 16.341], [8.914, 4.551, 13.59], [7.798, 4.137, 9.871], [8.486, 0.229, 15.088], [1.033, 10.248, 17.37], [4.275, 6.568, 15.175], [1.109, 3.964, 13.25], [4.408, 0.178, 14.784], [7.807, 6.855, 15.38], [8.31, 1.911, 17.134], [9.749, 8.417, 15.888]]}, "run_times": ["melt and quench of 2 cells with the learned potential PET-MAD, 64 runs (156 atoms): 2,021 to 5,232 s each on 4 vCPUs (AMD EPYC, Intel Xeon).", "r²SCAN relaxation, 121 runs (156 atoms): 140 to 1,164 s each on 16 vCPUs (AMD EPYC, Intel Xeon).", "HSE06 single point, 4 runs (156 atoms): 389 to 1,005 s each on 16 vCPUs (AMD EPYC, Intel Xeon)."]}